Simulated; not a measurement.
{"formula": "ZnGa2O4", "space_group": "Imma", "property": "point defect", "of": {"defect": "Cr on Zn's site"}, "method": {"name": "r²SCAN supercell at one k-point, searched from several starting structures in PBEsol, corrected for its size, and set against HSE06's band edges", "program": "VASP 6.6.1, with our DFT code for the band edges and the permittivity, and pydefect 0.10.1 for the correction", "known_error": "Twenty-nine levels of Ti to Cu, nearly all in tetrahedral semiconductors, were 0.2 eV from measured ones on average, but both in gaps of over 3.5 eV were 0.8 too high; formation energies were 0.5 eV off for Schottky and Frenkel pairs, nearly all in halides, and a like calculation of neutral oxygen vacancies was 0.8 eV off."}, "notes": ["Charges from +4 to 0 were calculated, in a supercell of 84 atoms whose images lie 10.2 Å apart. There, at one mean-value k-point, away from Γ, VASP relaxed 27 defect structures with PBEsol, and then, with r²SCAN, the best at each charge that the defect held. A relaxation stops, often at its first step in the second functional, once it is predicted to gain under 4 meV more in the first or 8 meV in the second, and that gain is counted. One that runs out of steps may have up to 50 meV left. The size correction (after Kumagai and Oba) uses a static permittivity of 10.8 to 11.9 by axis.", "Where Cr has a partly filled d or f shell, its levels are less sure, since r²SCAN misplaces such a shell.", "Only the nearest neighbours are listed, so longer bonds may be left out.", "The remaining notes are on the crystal's structure and ground state.", "The gap of an oxide of Zn, Cd, In or tetravalent Sn in r²SCAN is often half the real one."], "caution": "Some of these results are doubtful; see the notes after them.", "structure": {"cell": {"a": 5.811, "b": 5.934, "c": 8.328}, "sites": [["Zn", "4c", 0.25, 0.25, 0.25], ["Ga", "4a", 0, 0, 0], ["Ga", "4e", 0, 0.25, 0.6347], ["O", "8h", 0, 0.005, 0.2354], ["O", "8i", 0.2352, 0.25, 0.9979]], "relaxed_in": "r²SCAN", "starting_structure": "a guess, made by putting other elements into another crystal's structure, and relaxing or resizing it with learned potentials"}, "values": {"stable_charges": null, "transition_levels": null, "formation_energy_with_fermi_level_at_valence_band_top_eV": null, "formation_energy_with_fermi_level_in_mid_gap_eV": null}, "ground_state": {"method": "r²SCAN", "program": "our DFT code", "energy_above_hull_meV_per_atom": 57, "magnetic_order": "none"}, "notes_on_the_results": {"notes": ["The band edges are HSE06's, by our DFT code, 3.4 eV apart. Aligned by the mean electrostatic potential, HSE06's valence-band top lies 0.99 eV below r²SCAN's, and its conduction-band bottom 0.32 eV above r²SCAN's, whose gap is 2.06 eV with the supercell's settings. Unless it is said below, a deep level stays put while those edges move, so its depth changes by that edge's shift.", "The defect's levels aren't settled, since at a charge of +4 a run didn't finish or didn't settle.", "The study goes on without counting those runs of the defect, so none of the numbers below is settled. That leaves no calculated state at a charge of +4, though one there may be stable. It may lie far lower, so any formation energy below may be far too high, and any charge beyond those that were calculated is a guess. As the Fermi level rises through the gap, the defect's charge goes from +2 to +1, then 0. (+2/+1) lies 0.59 eV above the valence-band top and 2.78 eV below the conduction-band bottom. (+1/0) isn't settled: at a charge of 0, a further electron may well be held like the one before it, but this method can't show by how much. It isn't known whether the defect can turn negative.", "At a charge of +2, with two unpaired electrons and 84% of the atoms' spin on one Cr, it has 6 O at 1.91 to 1.98 Å, where Zn had 6 O at 2.06 to 2.10 Å. At a charge of +1, with three unpaired electrons and 98% of the atoms' spin on one Cr, it has 6 O at 1.98 to 2.01 Å, where Zn had 6 O at 2.06 to 2.10 Å.", "Formation energy, not settled: −1.23 eV with the Fermi level in mid-gap (−3.50 eV at the valence-band top and 0.43 eV or less at the conduction-band bottom), under the conditions of growth that favour the defect most, with chemical potentials, counted from the elements at 0 K, of −1.43 eV for Cr and 0.00 eV for Zn, in equilibrium with elemental Zn, solid ZnO from the Materials Project and solid ZnCr₂O₄ from the Materials Project. Where the energy is below zero, the defect would form until it had moved the Fermi level. These energies put the crystal 3 meV per atom above its competing phases of other formulas, which is within the functional's error, so it is taken as level with them, which narrows the chemical potentials' range or fixes them.", "At a charge of +2 the defect can capture an electron from the conduction-band bottom, which frees 2.78 eV. Its luminescence isn't settled, since its levels aren't, so these numbers are only for information. The atoms then move, by 0.8 amu^½ Å in mass-weighted distance, and give 0.61 eV to phonons, so the emission peaks at 2.17 eV. Of that relaxation, 0.32 eV is the correction for the cell's size, mostly for the ions' polarisation beyond it. The motion and its forces are only those within the cell. By the forces that set off that motion, the phonons' mean energy is 78 meV, and so the Huang–Rhys factor is 7.8. That makes the band 0.51 eV wide at half its height in the cold, and 0.54 eV at 300 K. The two states' parabolas cross 1.9 eV up, which is the classical barrier to capture without light. Any error in HSE06's gap passes into these energies.", "These further numbers aren't settled. By r²SCAN's own states, at +2, +1 and 0, (+1/0) lies 3.06 eV inside the conduction band. A level so far inside a band says little of the defect, since one of its two states is then far from the lowest at its charge.", "The remaining notes are on the crystal's structure and ground state.", "The crystal lies 57 meV per atom above another structure of this formula, one from the Materials Project in space group Fd-3m."]}, "run_times": {"this_property": ["Our DFT code, r²SCAN single point (14 atoms, 4×4×4 k-mesh): 8 s on 4 vCPUs (AMD EPYC).", "Our DFT code, HSE06 single point (14 atoms, 4×4×4 k-mesh): 16 s on 16 vCPUs (AMD EPYC).", "Our DFT code, r²SCAN single point with band energies (14 atoms, 5×5×5 k-mesh, bands at 4 k-points): 12 s on 4 vCPUs (AMD EPYC).", "Our DFT code, r²SCAN DFPT Γ-point phonons, permittivity and Born charges with their ground state (14 atoms, 5×5×5 k-mesh, further k-points of its own for the field's response): 43 s on 16 vCPUs (AMD EPYC).", "pydefect, finite-size charge corrections, 25 runs: 2 to 3 s each on 4 vCPUs, summing to 59 s.", "Its runs, timed or not, include those on the perfect crystal, and any on an element, but not those behind its hull of competing phases."]}}